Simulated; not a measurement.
{"formula": "Ti2Mo2C3", "space_group": "C2/m", "property": "surface energy and work function", "of": {"face": "(3 1 -1)", "termination": "Ti2Mo2C3, with Ti2Mo2C3 at 2.16 Å beneath it as cut"}, "method": {"name": "r²SCAN on a slab", "program": "dft", "known_error": "In our r²SCAN tests, work functions were 0.2 eV too low on average and up to 0.7 (37 faces of 16 crystals), and five elements' mean surface energies within 21% of measurement; compounds' are untested."}, "notes": ["The surface stress is rough: in our test on one face of a metal, it went from 0.8 to 1.9 N/m with the mesh and the thickness.", "The slab is bare and stoichiometric. A learned potential (PET-OMat) chose its cut and starting positions, from which r²SCAN relaxed it. A reconstruction may have been missed, and no other thickness was tried."], "values": {"surface_energy_J_per_m2": 1.99, "work_function_eV": 4.0, "tensile_surface_stress_averaged_over_directions_N_per_m": 2.9, "outer_atoms_move_out_from_slab_middle_A": {"Mo": {"least": -0.25, "greatest": -0.07}, "C": 0.09, "Ti": -0.08}}, "structure": {"cell": {"a": 10.071, "b": 3.045, "c": 5.271, "beta": 101.48}, "sites": [["Ti", "4i", 0.3749, 0, 0.1232], ["Mo", "4i", 0.1329, 0, 0.363], ["C", "2a", 0, 0, 0], ["C", "4i", 0.2501, 0, 0.7542]], "relaxed_in": "r²SCAN", "starting_structure": "a calculated one, made by putting other elements into a structure from the Materials Project or the Crystallography Open Database and relaxing it with the learned potential PET-OMat", "slab": {"atoms": 35, "thickness_A": 10.8, "surface_cell": {"a": 6.09, "b": 6.7, "gamma": 64.0}}}, "ground_state": {"method": "r²SCAN", "program": "dft", "energy_above_hull_meV_per_atom": 35, "magnetic_order": "none"}, "notes_on_the_results": {"notes": ["The cut breaks 21.8 Ti–Mo (2.96 to 3.12 Å), 10.9 Mo–Mo (2.93 to 3.29 Å), 10.9 Ti–C (2.15 to 2.16 Å), 10.9 Ti–Ti (3.01 to 3.06 Å) and 5.5 Mo–C (2.09 Å) bonds per nm², for the two new faces together."]}, "run_times": {"this_property": ["The learned potential PET-OMat, first guess at the structure, which DFT may not use (7 atoms): 10 s on 4 vCPUs (AMD EPYC).", "The learned potential PET-OMat, screening and relaxations of candidate slabs, 3 runs (at most 112 atoms): from 29 s (1 face) to 2.9 min (15 faces) on 16 vCPUs (AMD EPYC), summing to 4.4 min.", "r²SCAN relaxation in a fixed cell (35 atoms, 36 k-points, cell with vacuum, 6 steps): 4 s on one H100 GPU.", "r²SCAN relaxation in a fixed cell (21 atoms, 84 k-points, cell with vacuum, 5 steps): 25 s on 16 vCPUs (AMD EPYC).", "r²SCAN single point (35 atoms, 81 k-points, cell with vacuum): 4 s on one H100 GPU.", "r²SCAN single point (7 atoms, 2,430 k-points): 19 s on 16 vCPUs (AMD EPYC).", "r²SCAN single point, 2 runs: 68 s (7 atoms, 2,574 k-points) and 78 s (21 atoms, 198 k-points, cell with vacuum) on 4 vCPUs (Intel Xeon).", "r²SCAN relaxation in a fixed cell, 2 runs (cell with vacuum): 32 s (21 atoms, 84 k-points, 6 steps) and 50 s (42 atoms, 42 k-points, 5 steps) on 16 vCPUs (AMD EPYC).", "r²SCAN single point, 4 runs: from 28 s (14 atoms, 1,386 k-points) to 58 s (42 atoms, 99 k-points, cell with vacuum) on 16 vCPUs (AMD EPYC), summing to 2.8 min.", "Together these used 2.6 vCPU-hours and 8 s of an H100.", "These runs were for 4 cuts of its faces together."]}}